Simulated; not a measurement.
{"formula": "Li2V18O39", "space_group": "C2/m", "property": "electric field gradients and quadrupole couplings", "method": {"name": "r²SCAN+U (U = 1 eV on V)", "program": "dft", "known_error": "In our tests on 74 crystals, none a known magnet or with a U, 83 quadrupole couplings lay typically 10% from the measured ones, but small ones can be far off, and in four salts with nearly degenerate d orbitals Fe's Mössbauer splittings were mostly 1.6 to 3 times too large."}, "notes": ["The gradients are for atoms at rest. Vzz is the tensor's principal value of largest size. A coupling is the size of eQVzz/h, for the isotope's tabulated quadrupole moment Q (Stone, IAEA, INDC(NDS)-0833, 2021). A site's number counts its element's sites in the structure's order.", "The gradients are those of the magnetic state, whose order, uneven filling of the orbitals or slight distortion can give a site a gradient or an asymmetry that the structure's symmetry forbids. Where it makes a site's atoms differ, the largest is given. An NQR line leaves out the hyperfine field of that order, which would split it.", "The remaining notes are on the crystal's structure and ground state.", "r²SCAN+U can choose the wrong magnetic order, or give one to a crystal that really has none.", "A U can give moments to a compound with one d electron that really has none, as it does the metal SrVO₃, and VO₂, whose ions really pair."], "caution": "Some of these results are doubtful; see the notes after them.", "values": {"sites": {"Li": {"Vzz_1e21_V_per_m2": 0.09, "asymmetry": 0.99, "isotope": "7Li", "quadrupole_coupling_size_MHz": 0.09, "highest_NQR_line_MHz": 0.052}, "V1": {"Vzz_1e21_V_per_m2": 1.35, "asymmetry": 0.24, "Vzz_axis": "towards a neighbouring O", "isotope": "51V", "quadrupole_coupling_size_MHz": 1.7, "highest_NQR_line_MHz": 0.362}, "V2": {"Vzz_1e21_V_per_m2": 3.04, "asymmetry": 0.85, "Vzz_axis": "at 28° to its shortest bond (to O)", "isotope": "51V", "quadrupole_coupling_size_MHz": 3.83, "highest_NQR_line_MHz": 0.756}, "V3": {"Vzz_1e21_V_per_m2": 6.55, "asymmetry": 0.29, "Vzz_axis": "towards a neighbouring O", "isotope": "51V", "quadrupole_coupling_size_MHz": 8.24, "highest_NQR_line_MHz": 1.75}, "V4": {"Vzz_1e21_V_per_m2": 7.34, "asymmetry": 0.13, "Vzz_axis": "towards a neighbouring O", "isotope": "51V", "quadrupole_coupling_size_MHz": 9.23, "highest_NQR_line_MHz": 1.97}, "V5": {"Vzz_1e21_V_per_m2": 4.1, "asymmetry": 0.54, "Vzz_axis": "towards a neighbouring O", "isotope": "51V", "quadrupole_coupling_size_MHz": 5.16, "highest_NQR_line_MHz": 1.07}, "V6": {"Vzz_1e21_V_per_m2": 8.65, "asymmetry": 0.14, "Vzz_axis": "towards a neighbouring O", "isotope": "51V", "quadrupole_coupling_size_MHz": 10.9, "highest_NQR_line_MHz": 2.33}, "V7": {"Vzz_1e21_V_per_m2": 5.42, "asymmetry": 0.84, "Vzz_axis": "at 89° to its shortest bond (to O)", "isotope": "51V", "quadrupole_coupling_size_MHz": 6.82, "highest_NQR_line_MHz": 1.35}, "V8": {"Vzz_1e21_V_per_m2": 5.73, "asymmetry": 0.15, "Vzz_axis": "along b", "isotope": "51V", "quadrupole_coupling_size_MHz": 7.2, "highest_NQR_line_MHz": 1.54}, "V9": {"Vzz_1e21_V_per_m2": 7.69, "asymmetry": 0.21, "Vzz_axis": "towards a neighbouring O", "isotope": "51V", "quadrupole_coupling_size_MHz": 9.67, "highest_NQR_line_MHz": 2.06}, "O1": {"Vzz_1e21_V_per_m2": -0.8, "asymmetry": 0.15, "isotope": "17O", "quadrupole_coupling_size_MHz": 0.496, "highest_NQR_line_MHz": 0.148}, "O2": {"Vzz_1e21_V_per_m2": 2.24, "asymmetry": 0.21, "isotope": "17O", "quadrupole_coupling_size_MHz": 1.39, "highest_NQR_line_MHz": 0.413}, "O3": {"Vzz_1e21_V_per_m2": 2.67, "asymmetry": 0.63, "isotope": "17O", "quadrupole_coupling_size_MHz": 1.65, "highest_NQR_line_MHz": 0.465}, "O4": {"Vzz_1e21_V_per_m2": -3.02, "asymmetry": 0.85, "isotope": "17O", "quadrupole_coupling_size_MHz": 1.87, "highest_NQR_line_MHz": 0.506}, "O5": {"Vzz_1e21_V_per_m2": 2.98, "asymmetry": 0.22, "isotope": "17O", "quadrupole_coupling_size_MHz": 1.85, "highest_NQR_line_MHz": 0.549}, "O6": {"Vzz_1e21_V_per_m2": 1.85, "asymmetry": 0.01, "isotope": "17O", "quadrupole_coupling_size_MHz": 1.15, "highest_NQR_line_MHz": 0.344}, "O7": {"Vzz_1e21_V_per_m2": -3.9, "asymmetry": 0.11, "isotope": "17O", "quadrupole_coupling_size_MHz": 2.41, "highest_NQR_line_MHz": 0.722}, "O8": {"Vzz_1e21_V_per_m2": -3.57, "asymmetry": 0.21, "isotope": "17O", "quadrupole_coupling_size_MHz": 2.21, "highest_NQR_line_MHz": 0.658}, "O9": {"Vzz_1e21_V_per_m2": -1.03, "asymmetry": 0.23, "isotope": "17O", "quadrupole_coupling_size_MHz": 0.64, "highest_NQR_line_MHz": 0.19}, "O10": {"Vzz_1e21_V_per_m2": 3.3, "asymmetry": 0.93, "isotope": "17O", "quadrupole_coupling_size_MHz": 2.04, "highest_NQR_line_MHz": 0.547}, "O11": {"Vzz_1e21_V_per_m2": 5.05, "asymmetry": 0.88, "isotope": "17O", "quadrupole_coupling_size_MHz": 3.12, "highest_NQR_line_MHz": 0.843}, "O12": {"Vzz_1e21_V_per_m2": 2.47, "asymmetry": 0.95, "isotope": "17O", "quadrupole_coupling_size_MHz": 1.53, "highest_NQR_line_MHz": 0.408}, "O13": {"Vzz_1e21_V_per_m2": 2.53, "asymmetry": 0.28, "isotope": "17O", "quadrupole_coupling_size_MHz": 1.56, "highest_NQR_line_MHz": 0.462}, "O14": {"Vzz_1e21_V_per_m2": -2.25, "asymmetry": 0.3, "isotope": "17O", "quadrupole_coupling_size_MHz": 1.39, "highest_NQR_line_MHz": 0.41}, "O15": {"Vzz_1e21_V_per_m2": 1.52, "asymmetry": 0.58, "isotope": "17O", "quadrupole_coupling_size_MHz": 0.94, "highest_NQR_line_MHz": 0.267}, "O16": {"Vzz_1e21_V_per_m2": 3.66, "asymmetry": 0.23, "isotope": "17O", "quadrupole_coupling_size_MHz": 2.27, "highest_NQR_line_MHz": 0.673}, "O17": {"Vzz_1e21_V_per_m2": -5.3, "asymmetry": 0.92, "isotope": "17O", "quadrupole_coupling_size_MHz": 3.28, "highest_NQR_line_MHz": 0.88}, "O18": {"Vzz_1e21_V_per_m2": 3.05, "asymmetry": 0.1, "isotope": "17O", "quadrupole_coupling_size_MHz": 1.89, "highest_NQR_line_MHz": 0.565}, "O19": {"Vzz_1e21_V_per_m2": 2.41, "asymmetry": 0.23, "isotope": "17O", "quadrupole_coupling_size_MHz": 1.49, "highest_NQR_line_MHz": 0.444}, "O20": {"Vzz_1e21_V_per_m2": 1.56, "asymmetry": 0.96, "isotope": "17O", "quadrupole_coupling_size_MHz": 0.968, "highest_NQR_line_MHz": 0.258}}}, "structure": {"cell": {"a": 21.952, "b": 3.664, "c": 17.212, "beta": 105.28}, "sites": [["Li", "4i", 0.2417, 0, 0.341], ["V", "4i", 0.0503, 0, 0.0984], ["V", "4i", 0.0885, 0, 0.8249], ["V", "4i", 0.1409, 0, 0.6558], ["V", "4i", 0.1892, 0, 0.0212], ["V", "4i", 0.2427, 0, 0.8476], ["V", "4i", 0.2986, 0, 0.5513], ["V", "4i", 0.3811, 0, 0.7614], ["V", "4i", 0.4343, 0, 0.4727], ["V", "4i", 0.4782, 0, 0.3099], ["O", "2a", 0, 0, 0], ["O", "4i", 0.026, 0, 0.8604], ["O", "4i", 0.0503, 0, 0.7015], ["O", "4i", 0.081, 0, 0.5457], ["O", "4i", 0.1089, 0, 0.2147], ["O", "4i", 0.1253, 0, 0.0536], ["O", "4i", 0.1535, 0, 0.9086], ["O", "4i", 0.1738, 0, 0.7693], ["O", "4i", 0.2091, 0, 0.6332], ["O", "4i", 0.2306, 0, 0.4501], ["O", "4i", 0.2551, 0, 0.1245], ["O", "4i", 0.2815, 0, 0.9676], ["O", "4i", 0.3006, 0, 0.8028], ["O", "4i", 0.3313, 0, 0.6661], ["O", "4i", 0.3632, 0, 0.5221], ["O", "4i", 0.3848, 0, 0.354], ["O", "4i", 0.4152, 0, 0.2048], ["O", "4i", 0.4368, 0, 0.8763], ["O", "4i", 0.4544, 0, 0.7166], ["O", "4i", 0.4944, 0, 0.5724]], "relaxed_in": "r²SCAN+U (U = 1 eV on V)", "starting_structure": "a measured one from the Crystallography Open Database"}, "ground_state": {"method": "r²SCAN+U", "program": "dft", "energy_above_hull_meV_per_atom": 29, "magnetic_order": "ferromagnetic", "kind_of_order_is_decided_in_this_method": false}, "notes_on_the_results": {"notes": ["At V1, a coarser mesh of k-points changes the gradient by 7%.", "By Löwdin's projections, V4's d orbitals hold 3.22 electrons, and dxy + dx²−y² − (dxz + dyz)/2 − dz² is +0.34, with z along the axis of Vzz; V6's d orbitals hold 3.25 electrons, and dxy + dx²−y² − (dxz + dyz)/2 − dz² is +0.36, with z along the axis of Vzz; V9's d orbitals hold 3.21 electrons, and dxy + dx²−y² − (dxz + dyz)/2 − dz² is +0.41, with z along the axis of Vzz. These counts move charge from anions to cations, so they compare only between sites with like neighbours, and to about 0.03 electron. A positive imbalance makes Vzz more positive, but uneven p orbitals, which aren't counted, often outweigh it.", "At Li, O1, O2, O3, O4, O5, O6, O7, O8, O9, O10, O11, O12, O13, O14, O15, O16, O17, O18, O19 and O20, a coarser mesh of k-points may change the gradient by up to a quarter, or by 0.04 × 10²¹ V/m² where it is small.", "Where the asymmetry is near 1, Vzz's sign and axis say little.", "The remaining notes are on the crystal's structure and ground state.", "The magnetic order is undecided, since the lowest states are too close to rank with confidence.", "The electrons with a U may settle in several states, and this is the lowest that a search found in this cell.", "The crystal comes out as a metal with its U, which suits insulators: a U favours moments, and an order of charges or orbitals that would open a gap can be missed."]}, "run_times": {"this_property": ["r²SCAN+U single point with electric field gradients, 2 runs (59 atoms, spin-polarised): 3.2 min (90 k-points) and 13 min (192 k-points) on 16 vCPUs (AMD EPYC).", "r²SCAN+U single point (59 atoms, 150 k-points, spin-polarised): 15 min on 16 vCPUs (AMD EPYC).", "Together these used 8.3 vCPU-hours."]}}